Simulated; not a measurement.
{"formula": "RuRhPt", "space_group": "Imm2", "property": "Bader charges", "method": {"name": "r²SCAN, with Bader's analysis of the density", "program": "our DFT code", "known_error": "In our tests on over 100 crystals, our DFT code's and VASP's mean charges of an element differed by 0.01 e in the median, and by about 0.3 e at most, in perchlorates, where our DFT code's match a calculation with all the electrons."}, "notes": ["A Bader charge is not an oxidation state: in a salt it's usually smaller, and in an alloy it also counts how the atoms share the space.", "Our own script averages the atoms' charges, and gives any maximum of the density on a bond between two like atoms of a non-metal or metalloid to those atoms.", "Electrons between the atoms, as in an electride, count as an atom's unless the density has a maximum there.", "The values leave out spin–orbit coupling."], "values": {"mean_charges_e": {"Ru": 0.32, "Rh": 0.02, "Pt": -0.35}, "mean_basin_volumes_Å3": {"Ru": 13.3, "Rh": 13.5, "Pt": 15.6}}, "structure": {"cell": {"a": 2.711, "b": 3.835, "c": 8.152}, "sites": [["Ru", "2a", 0, 0, 0], ["Rh", "2a", 0, 0, 0.3418], ["Pt", "2a", 0, 0, 0.6684]], "relaxed_in": "r²SCAN", "starting_structure": "a calculated one from the Alexandria database"}, "ground_state": {"method": "r²SCAN", "program": "our DFT code", "energy_above_hull_meV_per_atom": 29, "magnetic_order": "none"}, "run_times": {"this_property": ["Our DFT code, r²SCAN single point with Bader charges (3 atoms, 4,608 k-points): 47 s on 4 vCPUs (Intel Xeon)."]}}